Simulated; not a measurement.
{"material": "amorphous Sc₂Ti₂O₇ on monolayer MoS₂", "family": "amorphous insulators on monolayer channels", "design": {"channel": "MoS2", "host": "Ti", "guest": "Sc", "share": 0.5, "nitrogen": 0}, "what": "one periodic stack of amorphous Sc₂Ti₂O₇ and monolayer MoS₂, with two interfaces", "formula": "Mo12Sc22Ti22H8O81S24", "method": "A stack is periodic, with one perfect trigonal prismatic sheet of 12 formula units between the two faces of a film of the insulator. The film was melted and quenched alone by the learned potential PET-MAD, with every mass set to 25 u, and four hydrogens on each face, which extra anions balance (two H₂O in an oxide). Restraints kept it within 21 Å, the anions apart, and each hydrogen on an anion near its face. That potential, with D3's dispersion, laid the sheet on the film and set the stack's height. Then r²SCAN+rVV10 relaxed its atoms for up to about eight steps at Γ, and r²SCAN at one other k-point lined up the sheet and the film's middle by the potentials at their atoms. The insulator's edges are medians over 6 cells of the glass alone, which PET-MAD quenched and r²SCAN relaxed. They are from PBE0 with 1/ε∞ of exact exchange, in one snapshot of PET-MAD's zero-point and 300 K vibrations. The sheet is cut from the 2H crystal, as r²SCAN+rVV10 relaxes that. Its edges are the free sheet's in HSE06, each moved as spin–orbit coupling moves r²SCAN's. The code is our DFT code, but for the crystal, the spin–orbit shifts and the glass's ε∞, which are VASP's.", "check_against_measurements": {"summary": "This method failed its check, against 20 barriers for holes by photoemission on MoS₂ and WS₂ of one or more layers. A change of insulator was 1.31 eV off (root mean square), where 0.5 was allowed and predicting no change gives 1.28. The values were 1.0 eV off, and the worst, one each of TiO₂ and ZnO, 2.5 eV. Three changes of channel on silica were 0.95 eV off, against 0.57. Six conduction edges by internal photoemission were from 0.4 eV too low to 1.4 eV too high. These figures are from before hydrogen was tethered to the anions in the melt. The channel's gap, which the barrier for electrons subtracts, is unchecked, as are the density, the permittivity and the bonds.", "properties": {}}, "caveats": ["The barriers rest on the dipoles of the film's faces, which the potential and the assumed amount of hydrogen set, and the standard errors leave that out. The potential feels no long-range field, and nothing keeps a film unpolarised. So a stack's barriers are for the film's middle, between faces whose own can differ by 2 eV. An insulator that is grown on a sheet may meet it quite differently, and its screening of the sheet's gap isn't included.", "A stack has a gap if r²SCAN gives it over 0.3 eV at its one k-point. The others are averaged in, and the mean is unsound if they are the majority.", "By our own rule, a cell is partly crystallised if its cations' strongest Bragg peak is over half a perfect crystal's. Glassy ones have 0.15 to 0.4 of it, and some lie between.", "The hybrid's gaps of these glasses can miss those of real films by about 2 eV either way. Silica's is 9.9 eV against a measured 8.9 (Afanas'ev and Stesmans, 2000).", "The quick quench leaves defects in some films, such as molecules of water, or silicon with under four anions."], "against_photoemission": "This very pair wasn't compared. In the check's TiO₂ on monolayer MoS₂, the barrier for holes is within 0.1 eV of one group's measured value. In the check's TiO₂ on multilayer MoS₂, the barrier for holes is 2.49 eV above one group's measured value. Those two groups' measurements conflict by about 2.5 eV, once the calculated change with thickness is allowed for. This design may miss by another amount.", "this_stack": {"electron_barrier_ev": 1.075, "hole_barrier_ev": 1.918, "r2scan_gap_at_one_k_point_ev": 2.124}, "mean_of_all_stacks": {"electron_barrier_ev": 1.314, "hole_barrier_ev": 1.682, "percent_with_a_gap": 100.0}, "partly_crystallised": false, "strongest_bragg_peak_of_the_cations": 0.286, "closest_pair_across_without_hydrogen": {"atoms": "S–O", "angstrom": 3.02}, "hydrogens_on_no_anion": 0, "oxygens_with_two_or_more_hydrogens": 0, "quench_ps": 13.8, "structure_from_learned_potential": {"lattice_angstrom": [[11.0, 0.0, 0.0], [-5.5, 9.526, 0.0], [0.0, 0.0, 24.137]], "sites_fractional": [["Mo", 0.1674, 0.6695, 0.0557], ["S", 0.8357, 0.3382, 0.9912], ["S", 0.8344, 0.3364, 0.1188], ["Mo", 0.3345, 0.0026, 0.0565], ["S", 0.0014, 0.6701, 0.9916], ["S", 0.002, 0.67, 0.1206], ["Mo", 0.1673, 0.1701, 0.0562], ["S", 0.8352, 0.8346, 0.9911], ["S", 0.8346, 0.8373, 0.1201], ["Mo", 0.3344, 0.5033, 0.0561], ["S", 0.003, 0.1706, 0.9907], ["S", 0.0, 0.1702, 0.1198], ["Mo", 0.5024, 0.8361, 0.0548], ["S", 0.1686, 0.5039, 0.9912], ["S", 0.1664, 0.5031, 0.1198], ["Mo", 0.5013, 0.3362, 0.0567], ["S", 0.1678, 0.0028, 0.9925], ["S", 0.1673, 0.0034, 0.1206], ["Mo", 0.6687, 0.6696, 0.0559], ["S", 0.3348, 0.3364, 0.992], ["S", 0.3341, 0.3369, 0.121], ["Mo", 0.8362, 0.0031, 0.0544], ["S", 0.502, 0.6686, 0.9911], ["S", 0.5023, 0.671, 0.12], ["Mo", 0.6677, 0.1692, 0.0546], ["S", 0.3342, 0.8368, 0.9913], ["S", 0.3366, 0.8357, 0.12], ["Mo", 0.8353, 0.5044, 0.0558], ["S", 0.4979, 0.1693, 0.9923], ["S", 0.5027, 0.1691, 0.1201], ["Mo", 0.0007, 0.8353, 0.0562], ["S", 0.6676, 0.5024, 0.992], ["S", 0.669, 0.5041, 0.1207], ["Mo", 0.0018, 0.3365, 0.0551], ["S", 0.6686, 0.0029, 0.9898], ["S", 0.6705, 0.0032, 0.1178], ["Ti", 0.2156, 0.3006, 0.7092], ["O", 0.0069, 0.6693, 0.5162], ["O", 0.9039, 0.9818, 0.3662], ["O", 0.1707, 0.197, 0.3631], ["O", 0.6951, 0.711, 0.4998], ["O", 0.4873, 0.9868, 0.4357], ["O", 0.7072, 0.916, 0.6338], ["Sc", 0.7586, 0.9137, 0.5509], ["Sc", 0.1549, 0.7206, 0.5749], ["O", 0.7917, 0.3453, 0.5692], ["Sc", 0.7719, 0.8094, 0.4239], ["Sc", 0.4953, 0.5993, 0.701], ["Sc", 0.6955, 0.0726, 0.4143], ["O", 0.2009, 0.7571, 0.7149], ["O", 0.8186, 0.9993, 0.4704], ["O", 0.096, 0.8857, 0.7656], ["O", 0.675, 0.4148, 0.6952], ["O", 0.7603, 0.5855, 0.5876], ["O", 0.4764, 0.203, 0.6334], ["Sc", 0.3569, 0.3912, 0.3647], ["Ti", 0.5134, 0.2809, 0.2994], ["O", 0.3714, 0.0269, 0.8113], ["O", 0.2883, 0.5114, 0.2372], ["O", 0.515, 0.202, 0.5053], ["Ti", 0.0595, 0.6525, 0.7774], ["O", 0.9035, 0.6039, 0.8144], ["O", 0.0821, 0.224, 0.7581], ["O", 0.8233, 0.2733, 0.6653], ["Ti", 0.8427, 0.6787, 0.5274], ["O", 0.2787, 0.1161, 0.5614], ["Ti", 0.0618, 0.8277, 0.6908], ["O", 0.5487, 0.822, 0.5415], ["Sc", 0.3025, 0.2341, 0.4902], ["O", 0.1707, 0.0975, 0.8608], ["O", 0.4306, 0.3897, 0.6795], ["O", 0.618, 0.1948, 0.8873], ["O", 0.8409, 0.197, 0.3464], ["O", 0.872, 0.0251, 0.2539], ["Ti", 0.374, 0.2823, 0.613], ["Ti", 0.5266, 0.781, 0.3396], ["O", 0.3021, 0.3998, 0.4473], ["O", 0.9118, 0.8622, 0.5572], ["O", 0.1908, 0.1993, 0.6406], ["Ti", 0.7476, 0.0856, 0.2731], ["O", 0.6074, 0.0109, 0.2276], ["O", 0.3118, 0.8615, 0.527], ["Ti", 0.4614, 0.1337, 0.4148], ["Sc", 0.0812, 0.0205, 0.5921], ["Sc", 0.7422, 0.5391, 0.7623], ["O", 0.5291, 0.1011, 0.7249], ["O", 0.5135, 0.9834, 0.6167], ["Ti", 0.0241, 0.2301, 0.3642], ["O", 0.5701, 0.9678, 0.81], ["Sc", 0.418, 0.0507, 0.5649], ["O", 0.0641, 0.9428, 0.2996], ["O", 0.9064, 0.5217, 0.3866], ["O", 0.8826, 0.7116, 0.2795], ["Ti", 0.2287, 0.0544, 0.7979], ["O", 0.4236, 0.0993, 0.34], ["O", 0.2325, 0.8852, 0.2421], ["O", 0.4154, 0.3678, 0.2886], ["O", 0.3675, 0.7736, 0.297], ["O", 0.495, 0.3354, 0.3934], ["O", 0.1464, 0.8712, 0.6198], ["O", 0.6962, 0.6175, 0.388], ["O", 0.4205, 0.3895, 0.5502], ["O", 0.7068, 0.4066, 0.3155], ["O", 0.9752, 0.9289, 0.6718], ["Sc", 0.1758, 0.5643, 0.6829], ["O", 0.7472, 0.4891, 0.4759], ["O", 0.295, 0.4967, 0.7245], ["O", 0.4978, 0.1786, 0.2417], ["O", 0.0319, 0.2963, 0.4331], ["O", 0.0719, 0.5988, 0.2842], ["O", 0.2776, 0.0807, 0.4376], ["O", 0.7845, 0.1979, 0.4847], ["Ti", 0.5036, 0.2588, 0.7158], ["O", 0.0227, 0.5311, 0.6213], ["Ti", 0.1932, 0.4744, 0.4723], ["O", 0.0628, 0.3836, 0.5324], ["O", 0.9608, 0.8181, 0.4354], ["Ti", 0.9601, 0.3273, 0.6036], ["Sc", 0.9026, 0.4115, 0.3192], ["Ti", 0.2426, 0.5789, 0.2956], ["O", 0.49, 0.7982, 0.7037], ["Sc", 0.4068, 0.7933, 0.4759], ["Sc", 0.4435, 0.9855, 0.274], ["Ti", 0.6059, 0.1701, 0.8133], ["O", 0.3052, 0.1889, 0.7417], ["O", 0.6623, 0.2512, 0.414], ["Sc", 0.7885, 0.8834, 0.702], ["O", 0.0821, 0.3479, 0.6615], ["Sc", 0.3944, 0.8812, 0.7601], ["O", 0.898, 0.1383, 0.5757], ["Ti", 0.4857, 0.8024, 0.621], ["O", 0.6043, 0.9868, 0.3311], ["O", 0.2965, 0.688, 0.6184], ["O", 0.0354, 0.4896, 0.7501], ["Ti", 0.7087, 0.3098, 0.4999], ["O", 0.6746, 0.783, 0.3077], ["Sc", 0.8154, 0.4745, 0.6359], ["Ti", 0.8732, 0.8935, 0.2968], ["O", 0.5738, 0.8119, 0.4134], ["Sc", 0.0418, 0.6821, 0.4314], ["Sc", 0.9287, 0.2679, 0.7406], ["Sc", 0.1056, 0.9846, 0.3854], ["Sc", 0.5106, 0.5982, 0.5415], ["O", 0.0998, 0.399, 0.3294], ["Sc", 0.6689, 0.0751, 0.6734], ["O", 0.8317, 0.2784, 0.2485], ["O", 0.1455, 0.8154, 0.3644], ["Ti", 0.7039, 0.4641, 0.3953], ["O", 0.682, 0.6813, 0.7399], ["O", 0.7912, 0.0498, 0.7305], ["O", 0.2357, 0.73, 0.8183], ["O", 0.3389, 0.597, 0.5148], ["O", 0.782, 0.2491, 0.7951], ["Ti", 0.9549, 0.1824, 0.4997], ["Ti", 0.0849, 0.7773, 0.2944], ["O", 0.0965, 0.1439, 0.5093], ["O", 0.5209, 0.6431, 0.6212], ["O", 0.3792, 0.5842, 0.3462], ["O", 0.5757, 0.3273, 0.787], ["O", 0.2016, 0.6303, 0.4392], ["O", 0.9234, 0.6491, 0.7046], ["H", 0.8038, 0.6165, 0.2832], ["H", 0.7963, 0.2937, 0.2141], ["H", 0.2164, 0.9535, 0.2232], ["H", 0.3398, 0.4609, 0.2438], ["H", 0.7071, 0.2341, 0.906], ["H", 0.2462, 0.7481, 0.8576], ["H", 0.6553, 0.9756, 0.7944], ["H", 0.1918, 0.0848, 0.8984]]}, "structure_after_r2scan": {"lattice_angstrom": [[11.0, 0.0, 0.0], [-5.5, 9.526, 0.0], [0.0, 0.0, 24.137]], "sites_fractional": [["Mo", 0.1128, 0.5476, 0.057], ["S", 0.7802, 0.2143, 0.9924], ["S", 0.7793, 0.214, 0.1206], ["Mo", 0.2793, 0.8811, 0.0568], ["S", 0.9465, 0.5478, 0.992], ["S", 0.9461, 0.548, 0.1217], ["Mo", 0.1126, 0.0477, 0.0565], ["S", 0.7793, 0.7141, 0.9918], ["S", 0.7799, 0.7153, 0.1215], ["Mo", 0.2797, 0.3815, 0.0572], ["S", 0.9467, 0.0481, 0.9916], ["S", 0.9462, 0.0475, 0.1212], ["Mo", 0.4462, 0.7143, 0.0567], ["S", 0.1137, 0.3816, 0.9922], ["S", 0.1125, 0.3808, 0.1218], ["Mo", 0.447, 0.2144, 0.0572], ["S", 0.1128, 0.881, 0.9918], ["S", 0.1119, 0.881, 0.1211], ["Mo", 0.6131, 0.5482, 0.057], ["S", 0.2807, 0.2151, 0.9927], ["S", 0.2795, 0.2138, 0.1218], ["Mo", 0.7796, 0.8813, 0.0563], ["S", 0.4461, 0.5475, 0.9922], ["S", 0.447, 0.5483, 0.1216], ["Mo", 0.6122, 0.0468, 0.0566], ["S", 0.2792, 0.7144, 0.9921], ["S", 0.2797, 0.7149, 0.1216], ["Mo", 0.7796, 0.3817, 0.0567], ["S", 0.4456, 0.0474, 0.9921], ["S", 0.4462, 0.0468, 0.1215], ["Mo", 0.9459, 0.7143, 0.0566], ["S", 0.6125, 0.382, 0.9926], ["S", 0.6135, 0.3819, 0.1218], ["Mo", 0.9472, 0.2147, 0.0566], ["S", 0.6124, 0.8807, 0.9917], ["S", 0.613, 0.8804, 0.1211], ["Ti", 0.2257, 0.331, 0.7079], ["O", 0.0215, 0.7004, 0.5156], ["O", 0.9192, 0.0131, 0.3669], ["O", 0.1883, 0.2312, 0.3637], ["O", 0.7094, 0.7419, 0.4998], ["O", 0.5037, 0.0195, 0.4351], ["O", 0.7218, 0.9478, 0.6343], ["Sc", 0.7729, 0.9459, 0.5512], ["Sc", 0.1698, 0.7504, 0.5743], ["O", 0.807, 0.3744, 0.5689], ["Sc", 0.7871, 0.8413, 0.4242], ["Sc", 0.5079, 0.6289, 0.7009], ["Sc", 0.7124, 0.1062, 0.4132], ["O", 0.2139, 0.7882, 0.7153], ["O", 0.8314, 0.0309, 0.4707], ["O", 0.105, 0.9114, 0.7669], ["O", 0.6865, 0.4463, 0.6947], ["O", 0.7764, 0.6157, 0.5876], ["O", 0.4893, 0.2328, 0.6331], ["Sc", 0.3743, 0.4261, 0.3636], ["Ti", 0.5322, 0.3148, 0.2983], ["O", 0.381, 0.057, 0.8095], ["O", 0.2988, 0.5473, 0.2339], ["O", 0.531, 0.2335, 0.5049], ["Ti", 0.0729, 0.6839, 0.7787], ["O", 0.9157, 0.6338, 0.8143], ["O", 0.0943, 0.2559, 0.7578], ["O", 0.8382, 0.3074, 0.6659], ["Ti", 0.857, 0.7098, 0.5275], ["O", 0.2927, 0.1465, 0.5608], ["Ti", 0.0746, 0.8556, 0.6914], ["O", 0.5626, 0.8521, 0.5415], ["Sc", 0.3152, 0.2658, 0.4901], ["O", 0.1843, 0.1337, 0.8596], ["O", 0.4413, 0.4189, 0.6794], ["O", 0.613, 0.2291, 0.8876], ["O", 0.8592, 0.2331, 0.347], ["O", 0.901, 0.0697, 0.2563], ["Ti", 0.3859, 0.3115, 0.6125], ["Ti", 0.5455, 0.8168, 0.3376], ["O", 0.3219, 0.4362, 0.447], ["O", 0.9252, 0.8931, 0.5573], ["O", 0.2021, 0.2284, 0.6395], ["Ti", 0.7678, 0.1208, 0.2722], ["O", 0.6314, 0.0404, 0.2255], ["O", 0.3266, 0.893, 0.5263], ["Ti", 0.4774, 0.166, 0.4132], ["Sc", 0.0958, 0.0469, 0.5931], ["Sc", 0.7543, 0.5701, 0.762], ["O", 0.5434, 0.1337, 0.7249], ["O", 0.5291, 0.0154, 0.6163], ["Ti", 0.0426, 0.2658, 0.3629], ["O", 0.5842, 0.0031, 0.8102], ["Sc", 0.4334, 0.083, 0.5644], ["O", 0.0844, 0.9799, 0.3008], ["O", 0.9218, 0.5539, 0.3871], ["O", 0.9028, 0.7482, 0.2802], ["Ti", 0.2379, 0.0833, 0.7972], ["O", 0.443, 0.133, 0.3379], ["O", 0.2534, 0.9249, 0.2428], ["O", 0.4306, 0.398, 0.2878], ["O", 0.388, 0.8102, 0.2953], ["O", 0.5116, 0.368, 0.392], ["O", 0.1592, 0.8992, 0.62], ["O", 0.71, 0.6503, 0.3872], ["O", 0.4335, 0.4204, 0.5503], ["O", 0.7249, 0.4424, 0.3156], ["O", 0.9895, 0.9588, 0.6722], ["Sc", 0.1881, 0.5951, 0.6831], ["O", 0.7606, 0.5203, 0.4754], ["O", 0.3071, 0.5269, 0.7239], ["O", 0.5266, 0.2165, 0.2402], ["O", 0.0506, 0.3291, 0.4325], ["O", 0.0907, 0.6358, 0.2861], ["O", 0.2952, 0.1152, 0.4368], ["O", 0.8038, 0.2341, 0.4828], ["Ti", 0.514, 0.2896, 0.7155], ["O", 0.0371, 0.562, 0.6209], ["Ti", 0.2088, 0.5067, 0.4721], ["O", 0.0778, 0.4141, 0.5323], ["O", 0.9763, 0.8504, 0.4355], ["Ti", 0.9748, 0.3586, 0.6028], ["Sc", 0.9205, 0.447, 0.319], ["Ti", 0.2606, 0.6159, 0.2942], ["O", 0.5031, 0.829, 0.704], ["Sc", 0.4226, 0.8256, 0.4755], ["Sc", 0.4661, 0.0215, 0.271], ["Ti", 0.6158, 0.2031, 0.8134], ["O", 0.3135, 0.2133, 0.7396], ["O", 0.6774, 0.2841, 0.4136], ["Sc", 0.8032, 0.9157, 0.7028], ["O", 0.0958, 0.3786, 0.6613], ["Sc", 0.4085, 0.912, 0.76], ["O", 0.9105, 0.1696, 0.575], ["Ti", 0.5004, 0.8341, 0.6217], ["O", 0.623, 0.0241, 0.3295], ["O", 0.3111, 0.7212, 0.6193], ["O", 0.0481, 0.5214, 0.7499], ["Ti", 0.7242, 0.3421, 0.4991], ["O", 0.6936, 0.8203, 0.3052], ["Sc", 0.8288, 0.5023, 0.6364], ["Ti", 0.8929, 0.93, 0.297], ["O", 0.5922, 0.8473, 0.4115], ["Sc", 0.0587, 0.7153, 0.4312], ["Sc", 0.9398, 0.2993, 0.7419], ["Sc", 0.1211, 0.0181, 0.3863], ["Sc", 0.5235, 0.6293, 0.5413], ["O", 0.1198, 0.4347, 0.3287], ["Sc", 0.6832, 0.1087, 0.6732], ["O", 0.8441, 0.3145, 0.2484], ["O", 0.1642, 0.8512, 0.3653], ["Ti", 0.7188, 0.4973, 0.3949], ["O", 0.6958, 0.7125, 0.7387], ["O", 0.8028, 0.0822, 0.7308], ["O", 0.2525, 0.7612, 0.8178], ["O", 0.3506, 0.6288, 0.5161], ["O", 0.7927, 0.284, 0.7962], ["Ti", 0.9698, 0.2139, 0.499], ["Ti", 0.1048, 0.8156, 0.295], ["O", 0.1099, 0.1728, 0.5077], ["O", 0.5343, 0.6742, 0.6211], ["O", 0.397, 0.6195, 0.3439], ["O", 0.5848, 0.3596, 0.7862], ["O", 0.2191, 0.6631, 0.4385], ["O", 0.9355, 0.6773, 0.7048], ["H", 0.8238, 0.6535, 0.2847], ["H", 0.7889, 0.3223, 0.2189], ["H", 0.237, 0.9948, 0.2255], ["H", 0.3483, 0.4948, 0.2392], ["H", 0.703, 0.2783, 0.9058], ["H", 0.2664, 0.7759, 0.8572], ["H", 0.6697, 0.0126, 0.7941], ["H", 0.2284, 0.1613, 0.8955]]}, "definitions": "The barrier for holes is the channel's valence edge less the insulator's, and that for electrons is the insulator's conduction edge less the channel's. By our own rule, the glass's valence edge passes over one filled level for every 20 anions, which in oxides usually puts it 0.2 to 0.7 eV under the highest, and with nitrogen can put it further. Its conduction edge passes over up to as many empty levels that are spread over fewer than ten atoms.", "run_times": ["r²SCAN and HSE06 on the channel in our DFT code, 2 runs (3 to 12 atoms): 8 to 30 s each on 16 vCPUs (AMD EPYC, Intel Xeon).", "melt, quench and vibrations of the glass with PET-MAD, 6 runs (110 atoms): 2,311 to 3,301 s each on 4 vCPUs (AMD EPYC).", "r²SCAN relaxation of the glass in our DFT code, 6 runs (110 atoms): 186 to 826 s each on 16 vCPUs (AMD EPYC, Intel Xeon).", "levels of the glass in our DFT code, once with HSE06 and twice with dielectric-dependent PBE0, 6 runs (110 atoms): 238 to 871 s each on 16 vCPUs (AMD EPYC, Intel Xeon).", "melt and quench of the film with PET-MAD, 16 runs (133 atoms): 945 to 2,440 s each on 4 vCPUs (AMD EPYC, Intel Xeon).", "relaxation of the sheet on the film with PET-MAD and D3, 16 runs (169 atoms): 344 to 1,598 s each on 4 vCPUs (AMD EPYC, Intel Xeon).", "r²SCAN+rVV10 relaxation of the stack in our DFT code, 16 runs (169 atoms): 71 to 302 s each on 16 vCPUs (AMD EPYC, Intel Xeon)."]}